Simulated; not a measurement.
{"formula": "Hf2S", "space_group": "P-3m1", "property": "surface energy and work function", "of": {"face": "(0 0 0 1)", "termination": "half a plane of S, with Hf at 1.67 Å beneath it as cut"}, "method": {"name": "r²SCAN on a slab", "program": "dft", "known_error": "In our r²SCAN tests, work functions were 0.2 eV too low on average and up to 0.7 (37 faces of 16 crystals), and five elements' mean surface energies within 21% of measurement; compounds' are untested."}, "notes": ["The surface stress is rough: in our test on one face of a metal, it went from 0.8 to 1.9 N/m with the mesh and the thickness.", "The cut leaves half of one plane on each side, and a face that ends in a whole plane can have very different values.", "The cut breaks 29.5 Hf–S (2.59 Å) bonds per nm², for the two new faces together.", "The slab is bare and stoichiometric. A learned potential (PET-OMat) chose its cut and starting positions, from which r²SCAN relaxed it. A reconstruction may have been missed, and no other thickness was tried.", "The values leave out spin–orbit coupling."], "caution": "The crystal's structure or ground state is in some doubt; see the notes after the results.", "structure": {"cell": {"a": 3.429, "c": 5.688}, "sites": [["Hf", "2d", "1/3", "2/3", 0.294], ["S", "1a", 0, 0, 0]], "relaxed_in": "r²SCAN", "starting_structure": "a calculated one from the Alexandria database", "slab": {"atoms": 18, "thickness_A": 17.1, "surface_cell": {"a": 3.43, "b": 5.94, "gamma": 90.0}}}, "values": {"surface_energy_J_per_m2": 1.43, "work_function_eV": 4.88, "tensile_surface_stress_averaged_over_directions_N_per_m": 2.6, "outer_atoms_move_out_from_slab_middle_A": {"S": -0.07}}, "ground_state": {"method": "r²SCAN", "program": "dft", "energy_above_hull_meV_per_atom": 30, "magnetic_order": "none"}, "notes_on_the_results": {"notes": ["The remaining notes are on the crystal's structure and ground state.", "The crystal lies 30 meV per atom above another structure of this formula, one from the Materials Project in space group P6_3/mmc."]}, "run_times": {"this_property": ["The learned potential PET-OMat, first guess at the structure, which DFT may not use (3 atoms): 10 s on 4 vCPUs (AMD EPYC).", "The learned potential PET-OMat, screening and relaxations of candidate slabs, 3 runs (at most 112 atoms): from 19 s (1 face) to 1.7 min (13 faces) on 16 vCPUs, summing to 2.5 min.", "r²SCAN relaxation in a fixed cell, 4 runs (cell with vacuum): from 25 s (18 atoms, 77 k-points, 5 steps) to 94 s (30 atoms, 42 k-points, 6 steps) on 16 vCPUs, summing to 4.0 min.", "r²SCAN single point, 6 runs: from 16 s (6 atoms, 1,920 k-points) to 58 s (30 atoms, 80 k-points, cell with vacuum) on 16 vCPUs (AMD EPYC), summing to 3.4 min.", "r²SCAN single point, 2 runs (3 atoms): 62 s (3,520 k-points) and 63 s (3,600 k-points) on 4 vCPUs (Intel Xeon).", "Together these used 2.8 vCPU-hours.", "These runs were for 4 cuts of its faces together."]}}